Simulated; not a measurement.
{"formula": "ZrTi3Nb3", "space_group": "P2_1/m", "property": "orbital make-up of the electronic states", "method": {"name": "r²SCAN, with Löwdin's projections of the states", "program": "our DFT code", "known_error": "In our tests on 61 crystals, our DFT code and VASP agreed within 0.05 eV on a centre and 1 point on a share nine times in ten, but another choice of orbitals often changes a share by 10 to 60% of itself, and typically moves a centre by 0.1 eV, or by 0.3 for an early metal's d and 0.7 for a metal's p."}, "notes": ["Our DFT code projects the states on free atoms' orbitals, made orthogonal by Löwdin's method, and our own script averages over energy, so counts and shares are approximate.", "A shell's centre is the mean energy of the middle 80% of its filled states, over all its element's atoms, and its marks are the means around their 10% and 90% points. Its count includes its share of the bonds, so a formally empty shell has one too.", "Energies are from the Fermi level, and states are counted down to −17 eV. A shell may have gaps between its marks, so its centre is a mean and needn't be a level. Weight in a distant band can pull a mark far out, and the centre too.", "Densities of states are of both spins, and are converged to about 5%, except beside narrow peaks and in dips. Those at the Fermi level are averaged over about 0.1 eV, so beside a steep edge they take in its tail.", "The rest of the states lies in shells that aren't named, such as most elements' outer s, or in no orbital, as between the atoms. Most metals' empty p shells aren't projected on, so their neighbours' counts and shares take in part of that weight."], "caution": "The crystal's structure or ground state is in some doubt; see the notes after the results.", "structure": {"cell": {"a": 7.281, "b": 4.765, "c": 8.127, "beta": 114.04}, "sites": [["Zr", "2e", 0.1434, 0.25, 0.4767], ["Ti", "2e", 0.286, 0.25, 0.191], ["Ti", "2e", 0.4257, 0.25, 0.9], ["Ti", "2e", 0.8615, 0.25, 0.0394], ["Nb", "2e", 0.5739, 0.25, 0.597], ["Nb", "2e", 0.6882, 0.25, 0.2837], ["Nb", "2e", 0.9745, 0.25, 0.7609]], "relaxed_in": "r²SCAN", "starting_structure": "a calculated one from the Alexandria database"}, "values": {"filled_shells": {"Zr 4d": {"electrons_per_atom": 3.1, "centre_eV": -1.58, "lower_mark_eV": -3.0, "upper_mark_eV": -0.3}, "Ti 3d": {"electrons_per_atom": 2.8, "centre_eV": -1.2, "lower_mark_eV": -2.6, "upper_mark_eV": -0.2}, "Nb 4d": {"electrons_per_atom": 4.5, "centre_eV": -1.51, "lower_mark_eV": -2.9, "upper_mark_eV": -0.3}}, "states_at_the_fermi_level_per_eV_per_atom": 1.28, "mean_states_per_eV_per_atom_in_ranges_from_the_fermi_level": {"−1.5 to 0 eV": 1.48, "−0.3 to 0 eV": 1.44, "0 to 0.3 eV": 1.18, "0 to 1.5 eV": 0.99}, "shares_at_the_fermi_level_percent": {"Ti 3d": 40, "Nb 4d": 36, "Zr 4d": 10, "the rest": 14}, "states_at_the_fermi_level_per_eV_per_atom_of_its_element": {"Zr 4d": 0.91, "Ti 3d": 1.2, "Nb 4d": 1.07}}, "ground_state": {"method": "r²SCAN", "program": "our DFT code", "energy_above_hull_meV_per_atom": 84, "magnetic_order": "antiferromagnetic"}, "notes_on_the_results": {"notes": ["Within 1.5 eV of the Fermi level the density of states, per eV and atom and averaged over about 0.1 eV, is highest (1.70) at −1.10 eV. It stays above half of that from −1.43 to +0.97 eV. Within 1.5 eV of the Fermi level it is lowest (0.55) at +1.30 eV.", "The remaining notes are on the crystal's structure and ground state.", "DFT often gives a metal weak moments that the real one lacks, so this one's may not be real."]}, "run_times": {"this_property": ["Our DFT code, r²SCAN single point with density of states (14 atoms, 240 k-points, 1,260-point k-mesh for the density of states, spin-polarised): 10 min on 16 vCPUs (Intel Xeon)."]}}